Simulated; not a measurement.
{"formula": "Ba2GaGeN", "space_group": "P2_1/m", "property": "point defect", "of": {"defect": "O on N's site"}, "method": {"name": "r²SCAN+rVV10 supercell at one k-point, searched from several starting structures in PBEsol, relaxed in VASP, given its energies by single points in our DFT code, corrected for its size, and set against HSE06's band edges", "program": "VASP 6.6.1 for the supercells' structures, with our DFT code for their energies, our DFT code for the band edges and the permittivity, and pydefect 0.10.1 for the correction", "known_error": "Twenty donors' levels were 0.15 eV from measured ones on average, but the seven deeper than 0.1 eV were 0.4 off and the worst 1.4; formation energies were 0.5 eV off for Schottky and Frenkel pairs, nearly all in halides, and a like calculation of neutral oxygen vacancies was 0.8 eV off; those tests had no host whose gap r²SCAN closes. All those tests but the oxygen vacancies' had VASP's energies for the supercells, and not our DFT code's. The cells weren't relaxed again in our DFT code, which would usually change the energies only slightly."}, "notes": ["Charges from +1 to −1 were calculated, in a supercell of 50 atoms whose images lie 10.6 Å apart. There, at one mean-value k-point, away from Γ, VASP relaxed nine defect structures with PBEsol, and then, with r²SCAN+rVV10, the best at each charge that the defect held. A relaxation stops, often at its first step in the second functional, once it is predicted to gain under 4 meV more in the first or 8 meV in the second, and that gain is counted. One that runs out of steps may have up to 50 meV left. The size correction (after Kumagai and Oba) uses a static permittivity of 16 to 39 by axis, from our DFT code's perturbation theory with r²SCAN. That functional gives this crystal a direct gap of only 0.51 eV, so the permittivity is a rough one, from a coarse k-mesh that avoids the points of high symmetry.", "N₂ and O₂ are taken as no richer than at 1000 K and 1 bar, and all else is at 0 K.", "Only the nearest neighbours are listed, so longer bonds may be left out."], "caution": "Some of these results are doubtful; see the notes after them.", "structure": {"cell": {"a": 7.246, "b": 4.184, "c": 9.265, "beta": 108.86}, "sites": [["Ba", "2e", 0.1887, 0.25, 0.3819], ["Ba", "2e", 0.2033, 0.25, 0.9609], ["Ga", "2e", 0.5398, 0.25, 0.754], ["Ge", "2e", 0.6575, 0.25, 0.297], ["N", "2e", 0.8146, 0.25, 0.8281]], "relaxed_in": "r²SCAN+rVV10", "starting_structure": "a measured one from the Crystallography Open Database"}, "values": {"host_band_gap_eV": 0.38, "stable_charges": [1, 0], "further_charges_may_be_stable": true, "transition_levels": [{"charges": "+1/0", "above_valence_band_eV": 0.37, "below_conduction_band_eV": 0.01, "kind": "shallow donor"}], "formation_energy_with_fermi_level_at_valence_band_top_eV": {"+1": 0.1, "0": 0.47}, "formation_energy_with_fermi_level_in_mid_gap_eV": 0.29, "growth_for_these_energies": {"favours_the_defect": "most", "chemical_potentials_from_elements_at_0_K_eV": {"O": -4.78, "N": -1.07}, "in_equilibrium_with": ["solid BaO from the Materials Project", "solid BaGaGe from the Materials Project"]}}, "ground_state": {"method": "r²SCAN+rVV10", "program": "our DFT code", "energy_above_hull_meV_per_atom": 0, "magnetic_order": "none"}, "notes_on_the_results": {"notes": ["Aligned by the mean electrostatic potential, HSE06's valence-band top lies 0.18 eV below r²SCAN+rVV10's, and its conduction-band bottom 0.17 eV above r²SCAN+rVV10's, whose gap is 0.03 eV with the supercell's settings. Since its bands meet or nearly do, r²SCAN+rVV10's edges needn't be the same states as HSE06's, so whatever rests on them is rough. Unless it is said below, a deep level stays put while those edges move, so its depth changes by that edge's shift.", "The formation energies and levels are from single points in our DFT code with r²SCAN+rVV10, at the same k-point, on the structures that VASP relaxed: the perfect cell's and the defect's at a charge of +1. The elements' energies are our DFT code's too, as the chemical potentials are. The structures, the spins, the orbitals that decide which states count and the band masses are VASP's. So are r²SCAN's own gap and band edges above.", "The level (+1/0) is shallow: no deeper state of its electron was found by a search that began in PBEsol, and a hydrogen-like model with a calculated band mass of 0.46 free-electron masses binds it by under 0.01 eV.", "At a charge of +1, it has 1 Ga at 1.92 Å and 1 Ba at 2.73 Å, where N had 1 Ga at 1.89 Å and 1 Ba at 2.68 Å.", "At a charge of −1 the extra electrons spread widely from each of the search's usual starting structures that settled in PBEsol, whose conduction band lies too low. So three distorted starting structures were relaxed again at a k-point where that band lies 0.33 eV higher. None gave a settled structure with those electrons localised in the gap. A DX centre isn't ruled out.", "The remaining notes are on the crystal's structure and ground state.", "In r²SCAN+rVV10, a gap as narrow as this crystal's is often half the real one, or less."]}, "run_times": {"this_property": ["Our DFT code, r²SCAN single point, 2 runs (10 atoms): 8 s (36 k-points) and 14 s (144 k-points) on 4 vCPUs (AMD EPYC).", "Our DFT code, r²SCAN single point with band energies (10 atoms, 96 k-points, bands at 160 k-points): 14 s on 16 vCPUs (AMD EPYC).", "Our DFT code, r²SCAN single point with band energies, 2 runs (10 atoms, 96 k-points): 13 s (bands at 15 k-points) and 14 s (bands at 22 k-points) on 4 vCPUs (AMD EPYC).", "Our DFT code, HSE06 single point with band energies, 4 runs (10 atoms, 70 k-points): from 3.0 min (bands at 2 k-points) to 6.0 min (bands at 14 k-points) on 16 vCPUs (AMD EPYC), summing to 18 min.", "Our DFT code, r²SCAN single point with band energies (10 atoms, 72 k-points, bands at 4 k-points): 13 s on 4 vCPUs (AMD EPYC).", "Our DFT code, r²SCAN DFPT permittivity and Born charges with their ground state (10 atoms, 36 k-points): 2.1 min on 16 vCPUs (AMD EPYC).", "Our DFT code, r²SCAN DFPT Γ-point phonons with their ground state (10 atoms, 36 k-points): 7.4 min on 16 vCPUs (AMD EPYC).", "pydefect, finite-size charge corrections, 8 runs: 2 to 3 s each on 4 vCPUs (AMD EPYC), summing to 17 s.", "Our DFT code, r²SCAN+rVV10 single point, 2 runs (50 atoms, 1 k-point): 43 s (charged cell) and 58 s on 4 vCPUs (Intel Xeon).", "Our DFT code, r²SCAN+rVV10 single point with band energies (10 atoms, 72 k-points, bands at 4 k-points): 21 s on 4 vCPUs (Intel Xeon).", "Its runs, timed or not, include those on the perfect crystal, and any on an element, but not those behind its hull of competing phases."]}}